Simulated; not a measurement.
{"formula": "K2SnGeBr6", "space_group": "R3", "property": "effective masses", "method": {"name": "r²SCAN+rVV10 without spin–orbit coupling or phonons, as the bare bands' conductivity masses, averaged over each edge's carriers at 300 K", "program": "The DFT code and BoltzTraP2 26.3.1", "known_error": "In our tests against HSE06 with spin–orbit coupling, r²SCAN's mean masses were 8% off for the electrons of 12 semiconductors and 13% off for the holes of nine, which were mostly too light."}, "notes": ["A carrier's mass is the harmonic mean over directions.", "The distance to the next band is the least at one k-point, among the states within 0.1 eV of the edge.", "Spin–orbit coupling on its heavy atoms can change the masses markedly.", "The remaining notes are on the crystal's structure and ground state.", "The gap of a halide in r²SCAN+rVV10 is typically 25 to 35% too narrow, by our tests.", "With spin–orbit coupling a gap in r²SCAN+rVV10 is usually too narrow, so it needn't be nearer the real one than the gap without."], "structure": {"cell": {"a": 7.735, "c": 20.396}, "sites": [["K", "3a", 0, 0, 0], ["K", "3a", 0, 0, 0.5005], ["Sn", "3a", 0, 0, 0.7135], ["Ge", "3a", 0, 0, 0.2154], ["Br", "9b", 0.0019, 0.6001, 0.4508], ["Br", "9b", 0.0212, 0.4135, 0.9474]], "relaxed_in": "r²SCAN+rVV10", "starting_structure": "a calculated one from the Alexandria database"}, "values": {"electron_mass_mₑ": 0.58, "electron_masses_by_direction_mₑ": {"in the ab plane": 0.63, "along c": 0.49}, "electron_density_of_states_mass_mₑ": 1.4, "effective_density_of_conduction_states_at_300_K_per_cm3": 4.3e+19, "conduction_bottom_at": "Γ", "distance_to_the_next_conduction_band_eV": 0.0, "hole_mass_mₑ": 0.25, "hole_masses_by_direction_mₑ": {"in the ab plane": 0.25, "along c": 0.26}, "hole_density_of_states_mass_mₑ": 0.24, "effective_density_of_valence_states_at_300_K_per_cm3": 3e+18, "valence_top_at": "Γ", "distance_to_the_next_valence_band_eV": 1.94}, "ground_state": {"method": "r²SCAN+rVV10", "program": "dft", "energy_above_hull_meV_per_atom": 42, "magnetic_order": "none"}, "notes_on_the_results": {"notes": ["Two bands meet at the conduction bottom, to within 5 meV."]}, "run_times": {"this_property": ["r²SCAN+rVV10 single point with band energies (10 atoms, 3×3×3 k-mesh, bands at 30 k-points): 18 s on 4 vCPUs (Intel Xeon).", "r²SCAN+rVV10 single point with band energies, 5 runs (10 atoms, 3×3×3 k-mesh): from 14 s (bands at 265 k-points) to 29 s (bands at 320 k-points) on 16 vCPUs (Intel Xeon), summing to 1.9 min.", "BoltzTraP2, band interpolation and Boltzmann transport (10 atoms, 4 bands, 748 irreducible k-points): 24 s on 4 vCPUs (Intel Xeon).", "Together these used 34 vCPU-minutes."]}}